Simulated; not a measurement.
{"formula": "ScMgZnAl", "space_group": "F-43m", "property": "plasma frequency and Fermi velocity", "method": {"name": "r²SCAN", "program": "The DFT code and BoltzTraP2 26.3.1", "known_error": "In our tests on 28 metals, its plasma frequencies missed the measured ones by 13% in the median and were mostly too high, most of all in the magnets Fe and FeSn, at 1.7 and 2.6 times the measured."}, "notes": ["BoltzTraP2 interpolated the bands from 256 irreducible k-points. The sums over the Fermi surface are at 300 K, without spin–orbit coupling. The plasma frequency is Drude's, unscreened. All electrons are taken to have one mean free path λ, which isn't calculated. Correlations that make electrons heavier are left out."], "values": {"plasma_frequency_eV": 4.1, "rms_fermi_velocity_1e5_m_per_s": 6.98, "resistivity_times_mean_free_path_1e-16_ohm_m2": 21.4}, "structure": {"cell": {"a": 6.636}, "sites": [["Sc", "4a", 0, 0, 0], ["Mg", "4b", 0.5, 0.5, 0.5], ["Zn", "4c", 0.25, 0.25, 0.25], ["Al", "4d", 0.75, 0.75, 0.75]], "relaxed_in": "r²SCAN", "starting_structure": "a calculated one from the Open Quantum Materials Database"}, "ground_state": {"method": "r²SCAN", "program": "dft", "energy_above_hull_meV_per_atom": 100, "magnetic_order": "none"}, "notes_on_the_results": {"notes": ["On their own k-mesh, these sums have 0.24 states per eV and atom at the Fermi level."]}, "run_times": {"this_property": ["r²SCAN single point with band energies, 5 runs (4 atoms, 9×9×9 k-mesh): from 7 s (bands at 45 k-points) to 18 s (bands at 320 k-points) on 4 vCPUs (Intel Xeon), summing to 64 s.", "BoltzTraP2, band interpolation and Boltzmann transport, 3 runs (4 atoms, 2 bands): from 5 s (45 irreducible k-points) to 6 s (256 irreducible k-points) on 4 vCPUs (AMD EPYC), summing to 17 s.", "Together these used 5.4 vCPU-minutes."]}}